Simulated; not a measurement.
{"formula": "Rh2CuGe", "space_group": "Fm-3m", "property": "relaxed structure and formation energy", "method": {"name": "r²SCAN", "program": "dft", "known_error": "On alloys and other crystals with few anions or none in our tests, it missed measured formation enthalpies by 0.05 eV per atom and volumes by 1.5% on average. Its competing phases and elements may have used any of our builds. Put on one zero, their energies agreed within 0.13 meV per atom in nine of ten, but about one magnetic run in fifty ended in another state."}, "notes": ["A learned potential took the relaxation's first steps, and DFT finished it. No distortion of lower symmetry was looked for, except any that an order of spins or orbitals brings, so the crystal may be unstable against one.", "The hull is built from a list of measured and predicted phases of these elements, in the same method. Most of those were relaxed by a learned potential and then loosely by DFT, which in a few left the potential's cell as it was.", "In our tests the cohesive energies of 22 transition metals missed by 0.4 eV per atom on average, and a compound carries its elements' errors in proportion.", "The states at the Fermi level are averaged over about 0.1 eV.", "The formation energy is relative to fcc Rh, fcc Cu and diamond Ge.", "Our list of phases has no other structure of this formula, so none was compared.", "The relaxed crystal is itself among the listed phases, one from the Materials Project."], "structure": {"cell": {"a": 5.932}, "sites": [["Rh", "8c", 0.25, 0.25, 0.25], ["Cu", "4a", 0, 0, 0], ["Ge", "4b", 0.5, 0.5, 0.5]], "relaxed_in": "r²SCAN", "before_relaxation": {"source": "a calculated one from the Open Quantum Materials Database", "space_group": "Fm-3m", "cell": {"a": 6}, "sites": [["Rh", "8c", 0.25, 0.25, 0.25], ["Cu", "4a", 0, 0, 0], ["Ge", "4b", 0.5, 0.5, 0.5]]}}, "values": {"formation_energy_eV_per_atom": -0.393, "energy_above_hull_meV_per_atom": 0, "cohesive_energy_eV_per_atom": 5.06, "band_gap_eV": 0.0, "states_at_fermi_level_per_eV_per_atom": 0.36, "unenhanced_sommerfeld_coefficient_mJ_per_K2_per_mol_of_atoms": 0.85, "density_g_per_cm3": 10.88, "volume_Å3_per_atom": 13.05, "magnetic_order": "none", "dimensions_of_bonding": 3, "is_polar": false, "nearest_neighbours_Å": {"Rh–Cu": 2.57, "Rh–Ge": 2.57}, "neighbours": {"Rh": "4 Cu at 2.57 Å, 4 Ge at 2.57 Å and 6 Rh at 2.97 Å", "Cu": "8 Rh at 2.57 Å and 6 Ge at 2.97 Å", "Ge": "8 Rh at 2.57 Å and 6 Cu at 2.97 Å"}, "lowest_mixture_of_other_formulas": [{"formula": "Rh2Ge", "space_group": "Pnma", "share_of_atoms": 0.75, "formation_energy_eV_per_atom": -0.468, "structure_is_from": "the Materials Project"}, {"formula": "Cu", "share_of_atoms": 0.25}], "energy_above_that_mixture_meV_per_atom": -41}, "notes_on_the_results": {"notes": ["No lower state came from starting with parallel spins."]}, "run_times": {"relaxation_and_ground_state": ["The learned potential PET-MAD, first guess at the structure, which DFT may not use (4 atoms): 11 s on 4 vCPUs (AMD EPYC).", "r²SCAN single point, 4 runs (4 atoms): from 2 s (9×9×9 k-mesh, light settings) to 6 s (9×9×9 k-mesh, spin-polarised, light settings) on 4 vCPUs (AMD EPYC), summing to 19 s.", "r²SCAN relaxation, 2 runs (4 atoms, 5 steps): 6 s (9×9×9 k-mesh) and 10 s (16×16×16 k-mesh) on 4 vCPUs (AMD EPYC).", "r²SCAN single point with band energies (4 atoms, 1,024 k-points, bands at 145 k-points): 8 s on 4 vCPUs (AMD EPYC).", "Together these used 3.6 vCPU-minutes."]}}